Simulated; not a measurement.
{"formula": "RbNb3VCl11", "space_group": "Pnma", "property": "electric field gradients and quadrupole couplings", "method": {"name": "r²SCAN+U (U = 1 eV on V)", "program": "dft", "known_error": "In our tests on 74 crystals, none a known magnet or with a U, 83 quadrupole couplings lay typically 10% from the measured ones, but small ones can be far off, and in four salts with nearly degenerate d orbitals Fe's Mössbauer splittings were mostly 1.6 to 3 times too large."}, "notes": ["The gradients are for atoms at rest. Vzz is the tensor's principal value of largest size. A coupling is the size of eQVzz/h, for the isotope's tabulated quadrupole moment Q (Stone, IAEA, INDC(NDS)-0833, 2021). A site's number counts its element's sites in the structure's order.", "The gradients are those of the magnetic state, whose order, uneven filling of the orbitals or slight distortion can give a site a gradient or an asymmetry that the structure's symmetry forbids. Where it makes a site's atoms differ, the largest is given. An NQR line leaves out the hyperfine field of that order, which would split it.", "The remaining notes are on the crystal's structure and ground state.", "In our tests on five chlorides and bromides, the gap in r²SCAN with a U was up to 1.5 eV too narrow.", "r²SCAN+U can choose the wrong magnetic order, or give one to a crystal that really has none."], "caution": "Some of these results are doubtful; see the notes after them.", "structure": {"cell": {"a": 13.083, "b": 6.845, "c": 17.281}, "sites": [["Rb", "4c", 0.0087, 0.25, 0.2373], ["Nb", "4c", 0.3097, 0.25, 0.853], ["Nb", "8d", 0.2474, 0.5447, 0.4865], ["V", "4c", 0.3182, 0.25, 0.6629], ["Cl", "4c", 0.1381, 0.25, 0.91], ["Cl", "4c", 0.1723, 0.25, 0.5697], ["Cl", "4c", 0.3248, 0.25, 0.4157], ["Cl", "4c", 0.3439, 0.25, 0.0794], ["Cl", "4c", 0.4626, 0.25, 0.7546], ["Cl", "8d", 0.086, 0.5027, 0.4168], ["Cl", "8d", 0.1059, 0.0051, 0.0792], ["Cl", "8d", 0.2423, 0.0084, 0.7546]], "relaxed_in": "r²SCAN+U (U = 1 eV on V)", "starting_structure": "a measured one from the Crystallography Open Database"}, "values": {"sites": {"Rb": {"Vzz_1e21_V_per_m2": -1.15, "asymmetry": 0.51, "isotope": "87Rb", "quadrupole_coupling_size_MHz": 3.73, "highest_NQR_line_MHz": 1.94}, "Nb1": {"Vzz_1e21_V_per_m2": -3.63, "asymmetry": 0.5, "isotope": "93Nb", "quadrupole_coupling_size_MHz": 28.1, "highest_NQR_line_MHz": 4.59}, "Nb2": {"Vzz_1e21_V_per_m2": 3.27, "asymmetry": 0.76, "isotope": "93Nb", "quadrupole_coupling_size_MHz": 25.3, "highest_NQR_line_MHz": 4.02}, "V": {"Vzz_1e21_V_per_m2": 0.63, "asymmetry": 0.26, "isotope": "51V", "quadrupole_coupling_size_MHz": 0.792, "highest_NQR_line_MHz": 0.169}, "Cl1": {"Vzz_1e21_V_per_m2": 2.81, "asymmetry": 0.54, "Vzz_axis": "at 40° to its shortest bond (to Nb)", "isotope": "35Cl", "quadrupole_coupling_size_MHz": 5.55, "highest_NQR_line_MHz": 2.91}, "Cl2": {"Vzz_1e21_V_per_m2": -4.28, "asymmetry": 0.99, "isotope": "35Cl", "quadrupole_coupling_size_MHz": 8.46, "highest_NQR_line_MHz": 4.87}, "Cl3": {"Vzz_1e21_V_per_m2": -9.02, "asymmetry": 0.89, "Vzz_axis": "at 88° to its shortest bond (to Nb)", "isotope": "35Cl", "quadrupole_coupling_size_MHz": 17.8, "highest_NQR_line_MHz": 10.0}, "Cl4": {"Vzz_1e21_V_per_m2": -10.2, "asymmetry": 0.3, "Vzz_axis": "at 89° to its shortest bond (to Nb)", "isotope": "35Cl", "quadrupole_coupling_size_MHz": 20.2, "highest_NQR_line_MHz": 10.2}, "Cl5": {"Vzz_1e21_V_per_m2": -7.01, "asymmetry": 0.65, "Vzz_axis": "along b", "isotope": "35Cl", "quadrupole_coupling_size_MHz": 13.8, "highest_NQR_line_MHz": 7.4}, "Cl6": {"Vzz_1e21_V_per_m2": -8.56, "asymmetry": 0.37, "Vzz_axis": "at 89° to its shortest bond (to Nb)", "isotope": "35Cl", "quadrupole_coupling_size_MHz": 16.9, "highest_NQR_line_MHz": 8.64}, "Cl7": {"Vzz_1e21_V_per_m2": -7.79, "asymmetry": 0.99, "isotope": "35Cl", "quadrupole_coupling_size_MHz": 15.4, "highest_NQR_line_MHz": 8.85}, "Cl8": {"Vzz_1e21_V_per_m2": -7.67, "asymmetry": 0.57, "Vzz_axis": "at 89° to its shortest bond (to V)", "isotope": "35Cl", "quadrupole_coupling_size_MHz": 15.2, "highest_NQR_line_MHz": 7.98}}}, "ground_state": {"method": "r²SCAN+U", "program": "dft", "energy_above_hull_meV_per_atom": 0, "magnetic_order": "antiferromagnetic"}, "notes_on_the_results": {"notes": ["By Löwdin's projections, Cl3's p orbital along the axis of Vzz holds 1.90 electrons, and the two across it 1.77 each on average; Cl4's p orbital along the axis of Vzz holds 1.88 electrons, and the two across it 1.72 each on average; Cl6's p orbital along the axis of Vzz holds 1.87 electrons, and the two across it 1.72 each on average. These counts move charge from anions to cations, so they compare only between sites with like neighbours, and to about 0.03 electron. In our tests an imbalance of under 0.2 electron followed the gradient poorly.", "Where the asymmetry is near 1, Vzz's sign and axis say little."]}, "run_times": {"this_property": ["r²SCAN+U single point with electric field gradients (128 atoms, 16 k-points, spin-polarised): 11 min on 32 vCPUs (Intel Xeon).", "r²SCAN+U single point (128 atoms, 16 k-points, spin-polarised): 15 min on 32 vCPUs (Intel Xeon).", "Together these used 14 vCPU-hours."]}}